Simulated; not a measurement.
{"formula": "Zn4SeS3", "space_group": "R3m", "property": "doping limits", "method": {"name": "r²SCAN supercells of the charged native defects, at one k-point, corrected for their size, and set against HSE06's band edges", "program": "VASP 6.6.1, with our DFT code for the band edges and the permittivity, and pydefect 0.10.1 for the correction", "known_error": "Where two crystals' limits differed by 0.75 eV or more, the one with the lower value had reached the higher measured carrier density in 26 of 26 p-type pairs, mostly against three oxides, and 36 of 47 n-type ones, and in wide gaps the limits can be too hopeful by 0.7 eV or more."}, "notes": ["A limit is the Fermi level at which the first of these native defects costs nothing, and says nothing of whether a dopant dissolves or is shallow.", "The remaining notes are on the crystal's structure and ground state.", "The gap in r²SCAN is typically 20 to 30% too narrow, by our tests."], "caution": "Some of these results are doubtful; see the notes after them.", "values": {"host_band_gap_eV": 2.72, "p_type_limit_above_valence_band_eV": -0.55, "n_type_limit_below_conduction_band_eV": 0.07, "growth_for_these_limits": "the best for each doping", "are_only_lower_bounds": true}, "structure": {"cell": {"a": 3.859, "c": 37.837}, "sites": [["Zn", "3a", 0, 0, 0], ["Zn", "3a", 0, 0, 0.2445], ["Zn", "3a", 0, 0, 0.4963], ["Zn", "3a", 0, 0, 0.748], ["Se", "3a", 0, 0, 0.3092], ["S", "3a", 0, 0, 0.0615], ["S", "3a", 0, 0, 0.558], ["S", "3a", 0, 0, 0.8097]], "relaxed_in": "r²SCAN", "starting_structure": "a calculated one from the Alexandria database"}, "ground_state": {"method": "r²SCAN", "program": "our DFT code", "energy_above_hull_meV_per_atom": 10, "magnetic_order": "none"}, "notes_on_the_results": {"notes": ["The limits are from vacancies of Zn, Se and S; interstitial Zn, Se and S; the antisites S on Zn, Se on Zn, Zn on S and Zn on Se. Of the sites of Zn, only three were calculated. Net charges are in brackets, with any spin. With its electrons paired, each is taken at its usual charges, or, if it has none, at growing charges of both signs, up to one that is too great for it, and beyond 4 only as far as its ions' full charges lead. Unpaired electrons are tried where one of those states has a level for them. A listed state needn't be the defect's stable one anywhere in the gap, and at a high charge may include carriers that the host traps beside it. The supercell has 56 atoms, and its images lie 10.2 Å apart. There, at one mean-value k-point, away from Γ, VASP relaxed 84 defect structures with PBEsol, and then, with r²SCAN, each defect's best at each charge that it held. A relaxation stops, often at its first step in the second functional, once it is predicted to gain under 4 meV more in the first or 8 meV in the second, and that gain is counted. One that runs out of steps may have up to 50 meV left. The size correction (after Kumagai and Oba) uses a static permittivity of 8.8.", "Aligned by the mean electrostatic potential, HSE06's valence-band top lies 0.37 eV below r²SCAN's, and its conduction-band bottom 0.21 eV above r²SCAN's, whose gap is 2.14 eV with the supercell's settings. The chemical potentials are bounded by the crystal's competing phases, calculated in our DFT code with r²SCAN at 0 K. Any lower form of its own formula is ignored. These energies put the crystal 10 meV per atom above its competing phases of other formulas, which is within the functional's error, so it is taken as level with them, which narrows the chemical potentials' range or fixes them.", "p-type limit: −0.55 eV, counted from the valence-band top into the gap, and so inside the band. Only with the Fermi level there would interstitial Zn (2+) cost nothing. In a gap this wide, the error in that edge leaves it open whether p-type doping is hindered. This is with chemical potentials, counted from the elements at 0 K, of −1.70 eV for Zn, 0.00 eV for Se and −0.26 eV for S, in equilibrium with elemental Se, solid ZnS from the Materials Project and solid ZnSe from the Materials Project.", "In that growth, with the Fermi level at the valence-band top, the formation energies, in the order in which the donors would pin it, are 1.10 eV for interstitial Zn (2+), 1.17 eV for Se on Zn (2+), 1.24 eV for the Se vacancy (2+), 1.42 eV for the S vacancy (2+), 1.94 eV for S on Zn (2+), 4.07 eV for Zn on S (4+), 4.20 eV for Zn on Se (4+), 3.95 eV for Zn on Se (3+, spin 1/2), 3.96 eV for Zn on S (3+, spin 1/2), 1.47 eV for Se on Zn (+, spin 1/2), 3.49 eV for Zn on Se (2+), 3.64 eV for Zn on S (2+), 2.01 eV for S on Zn (+, spin 1/2), 2.73 eV for the Se vacancy (+, spin 1/2), 3.06 eV for the S vacancy (+, spin 1/2), 3.37 eV for interstitial Zn (+, spin 1/2), 4.60 eV for Zn on Se (+, spin 1/2) and 4.93 eV for Zn on S (+, spin 1/2). Where a defect costs more at a greater charge, by these energies it never takes that charge with the Fermi level in the gap. Interstitial Zn (2+) has 1 S at 2.33 Å and 3 Se at 2.43 Å.", "n-type limit: 0.07 eV, counted from the conduction-band bottom into the gap. With the Fermi level there, the Zn vacancy (2−) costs nothing. The mean of this limit and that from DD-RSH-CAM's edge is too near zero to tell whether n-type doping is hindered. This is with chemical potentials, counted from the elements at 0 K, of 0.00 eV for Zn, −1.70 eV for Se and −1.96 eV for S, in equilibrium with elemental Zn, solid ZnS from the Materials Project and solid ZnSe from the Materials Project.", "In that growth, with the Fermi level at the conduction-band bottom, the formation energies, in the order in which the acceptors would pin it, are −0.13 eV for the Zn vacancy (2−), 0.84 eV for the Se vacancy (2−), 2.02 eV for the Se vacancy (3−, spin 1/2), 1.37 eV for the S vacancy (2−), 2.42 eV for the S vacancy (3−, spin 1/2), 2.19 eV for Zn on Se (2−), 4.63 eV for Zn on S (4−), 3.59 eV for Zn on S (3−, spin 1/2), 1.26 eV for the Se vacancy (−, spin 1/2), 2.55 eV for Zn on S (2−), 3.85 eV for Zn on Se (3−, spin 1/2), 5.18 eV for Zn on Se (4−), 1.72 eV for the Zn vacancy (−, spin 1/2), 1.81 eV for the S vacancy (−, spin 1/2), 2.06 eV for Zn on Se (−, spin 1/2), 4.17 eV for interstitial S (2−), 2.45 eV for Zn on S (−, spin 1/2), 5.08 eV for interstitial Se (2−), 4.99 eV for interstitial S (−, spin 1/2) and 5.19 eV for interstitial Se (−, spin 1/2). Where a defect costs more at a greater charge, by these energies it never takes that charge with the Fermi level in the gap. Around the Zn vacancy (2−), its nearest S (at first 2.33 Å away) moves about 0.05 Å inwards, and its 3 nearest Se (at first 2.41 Å away) move about 0.2 Å inwards.", "HSE06 often falls short in a gap this wide. DD-RSH-CAM, a hybrid whose exact exchange follows the crystal's screening in r²SCAN, puts the band edges 3.3 eV apart, by our DFT code and without spin–orbit coupling. With its edges in place of HSE06's, the same defects would give a p-type limit of −0.19 eV and an n-type limit of 0.33 eV. In our tests on four oxides and nitrides, published n-type limits lay within about 0.2 eV of DD-RSH-CAM's, and three p-type ones between the two hybrids'.", "S on Zn (4+), S on Zn (3+), Se on Zn (4+) and Se on Zn (3+) are left out, since each doesn't hold that charge here, and takes electrons from the valence band or from distant atoms. Whether a defect holds a charge was tested only in PBEsol or r²SCAN, so a state that is left out might be held with the Fermi level between r²SCAN's band edge and HSE06's. The p-type limit lies beyond r²SCAN's own band edge, so such a state could pin the Fermi level sooner. A hole or an electron in a wide orbital that is made of a band's own states is taken to move with that band's edge from r²SCAN to HSE06. The formation energies above include that change, which is 0.37 eV for the Zn vacancy (−, spin 1/2).", "A separate study of S on Se found a state at a charge of +1 that isn't counted here. In the same growth it would put the p-type limit at −0.39 eV, so the one that is given may be too hopeful."]}, "run_times": {"this_property": ["Our DFT code, r²SCAN single point (8 atoms, 100 k-points): 6 s on 4 vCPUs (AMD EPYC).", "Our DFT code, HSE06 single point (8 atoms, 100 k-points): 10 min on 16 vCPUs (AMD EPYC).", "Our DFT code, r²SCAN single point with band energies (8 atoms, 128 k-points, bands at 4 k-points): 7 s on 4 vCPUs (Intel Xeon 6975P-C).", "Our DFT code, r²SCAN DFPT Γ-point phonons, permittivity and Born charges with their ground state (8 atoms, 98 k-points, 392-point k-mesh for the density and further k-points of its own for the field's response): 34 s on 16 vCPUs (AMD EPYC).", "pydefect, finite-size charge corrections, 122 runs: 1 to 4 s each on 4 vCPUs, summing to 5.7 min.", "Our DFT code, r²SCAN DFPT permittivity and Born charges with their ground state (8 atoms, 98 k-points, 392-point k-mesh for the density and further k-points of its own for the field's response): 23 s on 16 vCPUs (AMD EPYC).", "Our DFT code, RPA@r²SCAN dielectric matrix at one q-point with its ground state (8 atoms, 4 k-points, 679 empty bands, 150 eV screening cutoff): 6 s on 16 vCPUs (AMD EPYC).", "Our DFT code, DD-RSH-CAM single point (8 atoms, 100 k-points): 17 min on 16 vCPUs (Intel Xeon).", "Its runs, timed or not, include those on the perfect crystal, and any on an element, but not those behind its hull of competing phases."]}}